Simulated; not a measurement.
{"material": "amorphous SiO₂/largely crystalline HfO₂ with an oxide layer of 50% Be and 50% P", "family": "dipole layers between amorphous silica and largely crystalline hafnia", "design": {"dopant": "Be", "codopant": "P", "share": 50}, "added_cations_1e14_per_cm2": {"Be": 3.63, "P": 3.63}, "method": "Learned potentials made this structure. NEP89 quenched the two films, and PET-MAD relaxed them, and then, with every mass set to 25 u, melted the middle of the stack at 5000 K, held it at 3200 K for 4.5 ps, cooled it to 1400 K in 9 ps and then to 100 K, and relaxed it. r²SCAN at 500 eV (PAW, Γ point, dipole correction) then relaxed it for up to 12 steps, towards 0.12 eV/Å. Atoms tagged 0 stayed where the potentials put them, and those tagged 2 moved as one body. The undoped stacks' and crystalline oxides' values were calculated beforehand in the DFT code, with the same PAW files. A threshold shift is the vacuum step of a blank, which is the same stack with a layer of HfO₂, less this stack's. In trials with P alone, no chain of bonds joined the silica to the hafnia in 3 of 16 cells. The shift of such a cell is that of two separate faces with the oxide between them, and not of a bonded gate stack.", "check_against_measurements": "This method missed its check: for six elements, differences between mean shifts were 0.32 V off, where 0.25 was allowed and predicting no change gives 0.44. That supports a large change's direction, and not its size. The other quantities are unchecked. No measured shift was compared for Be. No measured shift was compared for P.", "limits": "There is no silicon channel, gate metal or fixed charge, and the layer was put at the interface by hand. The potentials have no explicit long-range electrostatics. PET-MAD's energies favour large dipoles more than r²SCAN's do, so it probably exaggerates differences between layers. The slab's free faces can set its gap. The melt's height is fixed by an assumed volume for each oxide, which the added thickness mostly repeats.", "note": "This is one small glass. Its step scatters from glass to glass by 0.6 to 1.2 V, depending on the layer, so only the mean of many is a prediction. A state's shares are as the DFT code divides it among the atoms, and another division would give other shares.", "zero_of_the_shifts": "The blank only adds HfO₂ to HfO₂, which should shift nothing, yet its vacuum step lies 0.26 ± 0.05 V from that of the stack with no layer, for an unknown cause. So the zero of these shifts is unsure by about that much, and those from the blank were mostly more negative than the measured ones. This layer's mean shift is negative from the blank and positive from the stack with no layer, so the calculation doesn't show which way it moves a threshold.", "threshold_shift_of_all_cells_V": {"mean": -0.254, "standard_error": 0.106, "cells": 126, "mean_from_the_stack_with_no_layer": 0.026}, "r2SCAN": {"vacuum_step_hafnia_less_silica_eV": -2.487, "slab_gap_eV": 3.525, "highest_filled_state_shares": {"Si": 0.03, "O": 0.94, "Hf": 0.01, "Be": 0.02, "P": 0.0}, "lowest_empty_state_shares": {"Si": 0.0, "O": 0.38, "Hf": 0.61, "Be": 0.0, "P": 0.0}, "threshold_shift_V": 0.465, "largest_force_left_eV_per_angstrom": 2.071, "dopants": {"Be": {"effective_coordination_number": 3.2, "oxygen_bond_angstrom": 1.588, "share_of_its_oxygens_on_Si": 0.17, "share_of_its_oxygens_on_Hf": 0.58}, "P": {"effective_coordination_number": 3.93, "oxygen_bond_angstrom": 1.535, "share_of_its_oxygens_on_Si": 0.27, "share_of_its_oxygens_on_Hf": 0.33}}, "Si_O_Si_bridges": 44, "oxygens_on_one_Si": 8, "O_O_bonds": 0}, "structure_from_the_learned_potentials": {"cell_angstrom": [10.5, 10.5, 29.0], "elements": "Si O Si O Si O Si Si O O O Si O Si O O O Si O O O O Si O Si O O O O Si O O O O O O Si Si Si Si Si O O O O O Si O O O O O O O O O Si O O O Si Si O O O Si O Si O O Si Si O O Hf Hf O O Hf O Hf O O O O Hf Hf O Hf O Hf O O Hf O O O O O Hf O Hf O O O O Hf O O O O Hf O O Hf O O Hf Hf O O Hf O Hf Hf O Hf O O O Hf O O O Hf O O O O O O Hf Hf O O O O Be O O P O O P P Be O O P O O O Be O Be O", "tags": "0101000011111101111111011001100100101110100001111000001000010100110100101212211221211221122211122111212111112212111122111222121212212212221212221111111111111111111111", "positions_angstrom": [[3.743, 9.258, 7.305], [2.063, 1.902, 9.759], [0.996, 9.025, 6.463], [3.147, 9.478, 15.519], [5.669, 6.847, 7.471], [3.729, 0.395, 7.518], [1.188, 6.043, 6.144], [9.689, 3.949, 5.912], [8.182, 9.848, 12.446], [7.008, 5.54, 13.558], [5.46, 3.947, 12.152], [8.811, 0.838, 9.33], [2.573, 7.807, 12.742], [1.311, 4.49, 11.111], [6.398, 7.084, 8.896], [8.119, 7.654, 10.923], [4.264, 2.45, 13.893], [6.107, 5.409, 12.273], [0.274, 4.554, 9.887], [8.798, 9.824, 9.917], [0.58, 3.435, 12.069], [1.002, 1.04, 12.311], [3.985, 4.706, 6.265], [9.542, 2.028, 16.496], [0.976, 1.045, 10.657], [5.349, 4.508, 5.339], [6.988, 3.467, 7.173], [9.874, 1.488, 10.467], [8.96, 1.756, 12.978], [10.188, 5.199, 8.578], [9.614, 4.097, 7.54], [6.402, 1.456, 12.488], [8.946, 6.193, 8.862], [3.477, 3.138, 6.504], [1.188, 5.829, 12.017], [4.702, 2.614, 8.585], [5.085, 2.428, 12.5], [8.946, 8.955, 11.331], [3.506, 2.696, 9.956], [4.295, 1.884, 7.201], [0.018, 2.198, 12.923], [2.595, 9.152, 6.155], [4.532, 5.652, 7.515], [8.241, 4.316, 5.207], [0.747, 9.041, 8.074], [2.83, 4.132, 10.523], [1.233, 7.426, 11.806], [1.568, 7.502, 10.221], [10.401, 8.399, 11.928], [8.18, 1.117, 6.169], [0.695, 7.567, 5.797], [9.844, 1.242, 8.178], [0.072, 10.287, 5.975], [0.232, 5.026, 5.326], [1.43, 10.045, 10.292], [2.716, 5.594, 5.74], [6.854, 4.629, 6.022], [5.634, 1.477, 6.388], [7.288, 1.22, 8.58], [4.23, 1.954, 11.191], [9.772, 1.103, 6.527], [7.316, 9.926, 15.916], [5.046, 8.304, 6.968], [3.22, 8.6, 8.698], [6.891, 5.518, 10.833], [7.628, 6.575, 9.836], [6.85, 6.189, 6.531], [1.743, 8.811, 9.318], [0.929, 5.877, 7.755], [10.278, 2.436, 5.728], [7.703, 0.746, 13.137], [7.044, 1.832, 7.083], [9.802, 7.466, 17.013], [3.138, 3.089, 21.78], [5.632, 1.088, 18.329], [1.889, 6.581, 23.367], [5.992, 4.836, 23.79], [1.383, 6.491, 18.228], [3.006, 9.931, 19.67], [0.743, 4.832, 23.793], [1.89, 3.084, 23.367], [5.845, 4.294, 15.603], [8.387, 3.083, 21.781], [7.075, 4.536, 19.457], [10.327, 3.264, 18.547], [9.801, 8.332, 22.262], [7.139, 3.084, 23.367], [3.008, 4.761, 16.426], [3.068, 2.808, 19.567], [0.745, 8.332, 23.787], [4.552, 8.336, 22.262], [5.666, 10.085, 21.977], [4.847, 3.1, 18.572], [4.355, 3.167, 15.759], [1.418, 0.665, 16.259], [0.744, 1.334, 23.79], [8.386, 6.587, 21.78], [9.624, 1.351, 20.155], [3.695, 6.677, 14.757], [5.46, 8.329, 18.18], [3.186, 4.837, 23.739], [7.988, 6.341, 19.804], [0.415, 6.58, 21.977], [4.268, 10.049, 18.124], [4.348, 8.162, 20.026], [2.129, 4.59, 19.555], [8.312, 10.329, 19.472], [9.247, 8.179, 19.977], [0.417, 3.084, 21.976], [3.136, 10.083, 21.779], [9.993, 10.091, 18.284], [9.802, 4.832, 22.264], [4.534, 5.071, 20.149], [7.446, 0.115, 17.364], [0.462, 1.422, 17.973], [1.781, 8.282, 20.023], [8.436, 1.337, 23.738], [1.888, 10.082, 23.364], [0.298, 8.196, 18.628], [4.348, 1.166, 20.141], [5.894, 9.043, 16.074], [9.802, 1.334, 22.263], [5.994, 1.334, 23.792], [7.138, 6.585, 23.366], [8.681, 3.164, 19.698], [3.186, 8.334, 23.737], [3.015, 6.5, 19.576], [3.186, 1.336, 23.732], [6.474, 9.634, 19.424], [8.433, 4.835, 23.735], [4.552, 4.835, 22.263], [9.494, 5.057, 20.131], [8.437, 8.334, 23.739], [8.386, 10.086, 21.781], [1.305, 4.562, 17.589], [5.666, 3.084, 21.978], [3.137, 6.584, 21.78], [5.995, 8.337, 23.79], [7.313, 1.716, 19.314], [0.413, 10.083, 21.977], [7.03, 7.157, 18.335], [4.554, 1.334, 22.261], [7.14, 10.084, 23.368], [5.665, 6.586, 21.976], [0.688, 8.91, 15.464], [0.237, 2.691, 14.463], [10.411, 4.402, 16.162], [3.659, 6.162, 16.266], [8.629, 9.016, 15.535], [5.131, 1.549, 16.507], [3.948, 7.366, 13.411], [8.376, 3.667, 14.952], [9.847, 7.038, 14.475], [1.831, 9.717, 16.195], [9.684, 3.204, 15.526], [4.62, 9.176, 15.113], [4.738, 8.644, 13.666], [2.185, 2.695, 17.698], [9.811, 7.994, 15.567], [7.248, 0.432, 14.663], [4.048, 6.876, 17.682], [1.878, 9.204, 17.666], [5.551, 4.27, 19.309], [4.743, 6.466, 12.411], [7.099, 4.58, 14.739], [1.82, 1.063, 19.546]]}, "structure_after_r2SCAN": {"cell_angstrom": [10.5, 10.5, 29.0], "elements": "Si O Si O Si O Si Si O O O Si O Si O O O Si O O O O Si O Si O O O O Si O O O O O O Si Si Si Si Si O O O O O Si O O O O O O O O O Si O O O Si Si O O O Si O Si O O Si Si O O Hf Hf O O Hf O Hf O O O O Hf Hf O Hf O Hf O O Hf O O O O O Hf O Hf O O O O Hf O O O O Hf O O Hf O O Hf Hf O O Hf O Hf Hf O Hf O O O Hf O O O Hf O O O O O O Hf Hf O O O O Be O O P O O P P Be O O P O O O Be O Be O", "tags": "0101000011111101111111011001100100101110100001111000001000010100110100101212211221211221122211122111212111112212111122111222121212212212221212221111111111111111111111", "positions_angstrom": [[3.743, 9.258, 7.305], [2.054, 1.88, 9.815], [0.996, 9.025, 6.463], [3.919, 9.776, 14.873], [5.669, 6.847, 7.471], [3.729, 0.395, 7.518], [1.188, 6.043, 6.144], [9.689, 3.949, 5.912], [8.286, 9.961, 12.222], [7.282, 5.606, 13.301], [5.777, 3.774, 12.119], [8.797, 0.771, 9.275], [2.889, 7.756, 12.45], [1.408, 4.448, 11.03], [6.398, 7.084, 8.896], [7.998, 7.648, 10.927], [4.264, 2.495, 13.781], [6.314, 5.283, 12.076], [0.308, 4.502, 9.858], [8.76, 9.711, 9.701], [0.697, 3.443, 12.083], [0.935, 1.025, 12.347], [3.985, 4.706, 6.265], [9.587, 2.364, 16.753], [0.967, 0.976, 10.673], [5.349, 4.508, 5.339], [6.988, 3.467, 7.173], [9.85, 1.331, 10.462], [8.91, 2.037, 12.759], [10.188, 5.199, 8.578], [9.614, 4.097, 7.54], [6.369, 1.252, 12.603], [8.946, 6.193, 8.862], [3.477, 3.138, 6.504], [1.389, 5.759, 11.92], [4.702, 2.614, 8.585], [5.159, 2.332, 12.432], [8.934, 8.93, 11.148], [3.531, 2.638, 9.923], [4.295, 1.884, 7.201], [0.011, 2.26, 12.883], [2.595, 9.152, 6.155], [4.532, 5.652, 7.515], [8.241, 4.316, 5.207], [0.747, 9.041, 8.074], [2.923, 4.088, 10.453], [1.23, 7.376, 11.89], [1.519, 7.463, 10.23], [10.357, 8.401, 11.71], [8.18, 1.117, 6.169], [0.695, 7.567, 5.797], [9.844, 1.242, 8.178], [0.072, 10.287, 5.975], [0.232, 5.026, 5.326], [1.49, 10.016, 10.318], [2.716, 5.594, 5.74], [6.854, 4.629, 6.022], [5.634, 1.477, 6.388], [7.288, 1.22, 8.58], [4.296, 1.895, 11.137], [9.772, 1.103, 6.527], [7.973, 9.646, 15.426], [5.046, 8.304, 6.968], [3.22, 8.6, 8.698], [7.063, 5.326, 10.64], [7.645, 6.566, 9.782], [6.85, 6.189, 6.531], [1.738, 8.765, 9.338], [0.929, 5.877, 7.755], [10.278, 2.436, 5.728], [7.872, 0.812, 12.983], [7.044, 1.832, 7.083], [10.874, 7.496, 16.272], [4.045, 2.996, 21.136], [6.445, 1.127, 17.643], [2.797, 6.488, 22.722], [6.9, 4.742, 23.146], [2.166, 6.458, 17.761], [4.008, 9.845, 19.048], [1.65, 4.739, 23.148], [2.797, 2.99, 22.722], [5.872, 4.79, 15.358], [9.295, 2.99, 21.136], [7.91, 4.403, 18.811], [11.397, 3.107, 18.173], [10.709, 8.238, 21.618], [8.047, 2.991, 22.722], [3.414, 4.884, 15.835], [3.9, 2.789, 18.999], [1.652, 8.239, 23.142], [5.459, 8.242, 21.618], [6.574, 9.992, 21.332], [5.63, 3.099, 17.948], [4.682, 3.179, 15.562], [2.119, 0.877, 15.721], [1.652, 1.241, 23.145], [9.294, 6.493, 21.135], [10.485, 1.216, 19.48], [4.332, 6.976, 14.468], [6.514, 8.107, 17.594], [4.093, 4.744, 23.094], [8.807, 6.315, 19.089], [1.323, 6.487, 21.332], [5.382, 9.931, 17.577], [5.213, 8.123, 19.441], [2.985, 4.574, 18.991], [9.101, 10.026, 18.997], [10.297, 8.028, 19.37], [1.325, 2.991, 21.332], [4.043, 9.99, 21.134], [10.69, 10.011, 17.663], [10.71, 4.738, 21.619], [5.416, 5.013, 19.536], [7.997, -0.492, 17.031], [1.303, 1.262, 17.611], [2.698, 8.324, 19.345], [9.344, 1.244, 23.094], [2.796, 9.989, 22.719], [1.239, 8.204, 18.001], [5.233, 1.123, 19.478], [6.596, 8.751, 15.348], [10.71, 1.241, 21.618], [6.901, 1.24, 23.147], [8.045, 6.491, 22.721], [9.463, 3.016, 18.954], [4.094, 8.241, 23.092], [3.916, 6.455, 18.958], [4.093, 1.242, 23.087], [7.768, 8.478, 19.204], [9.341, 4.742, 23.09], [5.459, 4.742, 21.619], [10.266, 4.923, 19.441], [9.345, 8.241, 23.094], [9.294, 9.992, 21.136], [1.944, 4.586, 17.133], [6.573, 2.991, 21.333], [4.044, 6.491, 21.135], [6.902, 8.243, 23.145], [8.021, 1.317, 18.965], [1.321, 9.99, 21.332], [8.001, 6.762, 17.358], [5.462, 1.241, 21.616], [8.047, 9.991, 22.723], [6.573, 6.493, 21.331], [1.402, 9.251, 14.77], [0.114, 2.617, 14.505], [10.72, 4.515, 16.084], [4.673, 5.92, 15.666], [9.357, 8.889, 14.923], [6.01, 1.732, 15.884], [4.291, 7.375, 12.959], [8.465, 3.942, 15.102], [10.904, 7.239, 13.812], [2.606, 9.96, 15.537], [9.771, 3.395, 15.59], [5.222, 8.917, 14.492], [5.187, 8.602, 12.974], [3.108, 2.713, 17.108], [10.738, 8.18, 14.93], [7.945, 0.438, 14.565], [4.965, 6.752, 17.2], [2.694, 9.381, 16.989], [6.401, 4.252, 18.652], [4.924, 6.252, 12.077], [7.254, 4.873, 14.621], [2.739, 0.979, 18.965]]}, "run_times": ["melt and quench of 2 cells with the learned potential PET-MAD, 64 runs (166 atoms): 2,256 to 5,092 s each on 4 vCPUs (AMD EPYC, Intel Xeon).", "r²SCAN relaxation, 126 runs (166 atoms): 120 to 810 s each on 16 vCPUs (AMD EPYC, Intel Xeon).", "HSE06 single point, 4 runs (166 atoms): 592 to 668 s each on 16 vCPUs (AMD EPYC, Intel Xeon)."]}